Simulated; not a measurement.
{"formula": "AgZnCr4Se8", "space_group": "F-43m", "property": "vacancy", "of": {"defect": "Ag vacancy", "charge": 0}, "method": {"name": "r²SCAN supercell, relaxed in a fixed cell", "program": "dft", "known_error": "In 25 pure metals the vacancy's energy was 0.3 eV from the measured one on average and up to 1.1 eV off; no alloy or metallic compound was checked, and of magnetic compounds only two oxides, whose O vacancies were 0.3 and 0.9 eV too high."}, "notes": ["It is in a ferromagnetic supercell of 56 atoms that repeats every 10.6 Å.", "In the compound the chemical potential of Ag is at most its element's, and wherever it is lower, the vacancy costs less by as much.", "The remaining notes are on the crystal's structure and ground state.", "Without a U, r²SCAN can turn an insulating sulfide or selenide with moments into a metal, as r²SCAN did GaV₄S₈ in our tests, though most such metals had no gap in HSE06 either.", "r²SCAN can give a metal moments that are too large, or that the real one lacks, and can choose the wrong order."], "structure": {"cell": {"a": 10.609}, "sites": [["Ag", "4a", 0, 0, 0], ["Zn", "4c", 0.25, 0.25, 0.25], ["Cr", "16e", 0.6259, 0.6259, 0.6259], ["Se", "16e", 0.3844, 0.3844, 0.3844], ["Se", "16e", 0.8618, 0.8618, 0.8618]], "relaxed_in": "r²SCAN", "starting_structure": "a guess, made by putting other elements into another crystal's structure, and relaxing or resizing it with learned potentials"}, "values": {"formation_energy_with_its_atom_put_in_its_element_eV": 0.88, "the_same_with_no_atom_moved_eV": 1.05, "element_as": "fcc Ag (space group Fm-3m)", "change_of_net_moment_muB": -1.0}, "ground_state": {"method": "r²SCAN", "program": "dft", "energy_above_hull_meV_per_atom": 6, "magnetic_order": "ferromagnetic"}, "notes_on_the_results": {"notes": ["Relaxing moves the nearest atoms: 4 Se by 0.13 Å inwards.", "A learned potential (PET-OMat) gave DFT its first guess, and found no other low minimum by pushing the atoms around this vacancy.", "The remaining notes are on the crystal's structure and ground state.", "The ground state's Fermi level lies about 0.3 eV below a gap of about 0.8 eV, with 1 hole between them for every 14 atoms."]}, "run_times": {"this_property": ["The learned potential PET-OMat, relaxations of a supercell with a vacancy (55 atoms, 1 defect position): 47 s on 16 vCPUs (AMD EPYC).", "r²SCAN relaxation in a fixed cell, 2 runs (3×3×3 k-mesh, spin-polarised): 62 s (55 atoms, 3 steps) and 69 s (56 atoms, 4 steps) on 16 vCPUs (Intel Xeon).", "r²SCAN single point, 3 runs (spin-polarised): from 23 s (14 atoms, 8×8×8 k-mesh) to 6.6 min (55 atoms, 128 k-points) on 16 vCPUs (Intel Xeon), summing to 8.5 min.", "r²SCAN single point (14 atoms, 108 k-points, spin-polarised): 32 s on 4 vCPUs (Intel Xeon).", "Together these used 3.1 vCPU-hours.", "Its runs, timed or not, include those on the perfect crystal, but not any shared ones behind its element's energy."]}}